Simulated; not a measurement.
{"formula": "WSe2", "space_group": "P6_3/mmc", "property": "relaxed structure and ground state", "method": {"name": "revPBE", "program": "dft", "in_general": "The crystal is relaxed with density functional theory in a plane-wave PAW code, using revPBE, a GGA functional, with spin. DFT starts from a learned potential's guess (PET-MAD or PET-OMat) where that lies near the starting structure, and from the starting structure too where the guess goes far. A few collinear magnetic orders are tried wherever a moment survives, and the relaxation keeps the starting symmetry unless such an order lowers it. All this is at 0 K, for perfectly ordered crystals, without zero-point energy, spin–orbit coupling, a Hubbard U or long-range dispersion forces."}, "caution": "Some of these results are doubtful; see the notes after them.", "values": {"volume_Å3_per_atom": 30.99, "density_g_per_cm3": 6.11, "formation_energy_eV_per_atom": -0.514, "band_gap_eV": 1.49, "least_direct_gap_eV": 1.49, "magnetic_order": "none"}, "structure": {"cell": {"a": 3.34, "c": 19.239}, "sites": [["W", "2c", "1/3", "2/3", 0.25], ["Se", "4f", "1/3", "2/3", 0.6627]], "relaxed_in": "revPBE", "starting_structure": "a measured one from the Crystallography Open Database", "before_relaxation": {"space_group": "P6_3/mmc", "cell": {"a": 3.282, "c": 12.96}, "sites": [["W", "2c", "1/3", "2/3", 0.25], ["Se", "4f", "1/3", "2/3", 0.6211]]}}, "measured": ["Measured at an unlisted temperature: a = 3.282 Å and c = 12.960 Å (Schutte et al., Journal of Solid State Chemistry, 1987; COD 9012193). The relaxed volume is 53.7% larger. In the measured cell, the relaxed fractional coordinates put every atom within 0.54 Å of its measured place."], "notes_on_the_results": {"notes": ["Relaxed WSe₂: space group P6_3/mmc, 6 atoms in the primitive cell, 30.99 Å³ per atom, 6.11 g/cm³", "Neighbours: W has 6 Se at 2.56 Å and 6 W at 3.34 Å [WSe₆ trigonal prism]. Se has 3 W at 2.56 Å.", "The strongest bonds, judged by their lengths, form layers, and the shortest contact between those is Se–Se at 6.55 Å.", "DFT ends in this structure from a learned potential's guess, which lay near the starting structure.", "Formation energy: −0.514 eV per atom, from bcc W (space group Im-3m) and trigonal Se (space group P3_121).", "Magnetism: no moments survive from a start with parallel spins.", "Band gap (revPBE): 1.49 eV, direct, at K. The conduction bands are as low at H, to within 0.01 eV."], "on_the_method": {"caveats": ["Its layers, chains or molecules are all but unbound in this functional, so its volume probably depends on where the relaxation stopped."]}}, "run_times": {"this_calculation": ["revPBE single point (6 atoms, 98 k-points, spin-polarised): 7 s on 4 vCPUs (Intel Xeon).", "revPBE relaxation, 3 runs (6 atoms): from 7 s (242 k-points, 4 steps) to 39 s (98 k-points, 16 steps) on 4 vCPUs, summing to 57 s.", "revPBE single point with band energies, 2 runs (6 atoms, 98 k-points): 3 s (bands at 13 k-points) and 7 s (bands at 53 k-points) on 4 vCPUs.", "Together these used 4.9 vCPU-minutes."]}}